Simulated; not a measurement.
{"formula": "NiSb2O6", "space_group": "P4_2/mnm", "property": "surface energy and band edges", "of": {"face": "(1 1 0)", "termination": "3 O, with Ni2Sb4O6 at 1.29 Å beneath it as cut"}, "method": {"name": "r²SCAN+U (U = 2.4 eV on Ni) on a slab, with HSE06 for the band edges that are marked so", "program": "dft", "known_error": "Magnets with a gap are untested, and on ten faces of other crystals ionisation energies were on average 0.8 eV too low in r²SCAN and 0.4 eV off in HSE06, and up to 1.7 and 1.1 too low. No slab in those tests had a U."}, "notes": ["The slab was started in the crystal's magnetic order, and no other was tried at the face.", "The band edges are the crystal's own, and leave out the face's states in the gap.", "The moments are sizes, for each element's outermost atoms, however deep those lie. Each is within a sphere whose radius is about 0.4 of its atom's shortest bond, so a change in that bond at the face changes the value by that alone.", "The cut breaks 6.6 Sb–O (1.99 Å) and 3.3 Ni–O (2.04 Å) bonds per nm², for the two new faces together.", "With a U, the d or f electrons at a face may have several states, and no other was sought.", "The slab is bare and stoichiometric. A learned potential (PET-OMat) chose its cut and starting positions, from which r²SCAN+U relaxed it, with its middle held. A reconstruction may have been missed.", "The values leave out spin–orbit coupling.", "The remaining notes are on the crystal's structure and ground state.", "In our tests on oxides of divalent Mn or Ni, the gap in r²SCAN with a U was mostly too narrow, by up to 1.8 eV.", "r²SCAN+U can choose the wrong magnetic order, or give one to a crystal that really has none."], "caution": "Some of these results are doubtful; see the notes after them.", "values": {"surface_energy_J_per_m2": 1.42, "ionisation_energy_eV": 8.38, "electron_affinity_eV": 6.44, "ionisation_energy_hse06_eV": 9.14, "electron_affinity_hse06_eV": 6.29, "gap_at_face_eV": 0.72, "filled_surface_states_above_valence_top_eV": 1.22, "tensile_surface_stress_averaged_over_directions_N_per_m": 0.6, "outer_atoms_move_out_from_slab_middle_A": {"O": {"least": 0.02, "greatest": 0.12}}, "moment_within_spheres_of_topmost_atoms_μB": {"Ni": 1.67}, "their_moment_within_spheres_in_the_crystal_μB": {"Ni": 1.71}}, "structure": {"cell": {"a": 4.661, "c": 9.256}, "sites": [["Ni", "2a", 0, 0, 0], ["Sb", "4e", 0, 0, 0.3323], ["O", "4f", 0.3097, 0.3097, 0], ["O", "8j", 0.302, 0.302, 0.3284]], "relaxed_in": "r²SCAN+U (U = 2.4 eV on Ni)", "starting_structure": "a calculated one from the Materials Project", "slab": {"atoms": 216, "thickness_A": 19.8, "surface_cell": {"a": 9.26, "b": 13.18, "gamma": 90.0}}}, "ground_state": {"method": "r²SCAN+U", "program": "dft", "energy_above_hull_meV_per_atom": 0, "magnetic_order": "antiferromagnetic"}, "notes_on_the_results": {"notes": ["The surface stress isn't converged with thickness: a thinner slab gives 0.9 N/m."]}, "run_times": {"this_property": ["The learned potential PET-OMat, first guess at the structure, which DFT may not use (36 atoms): 9 s on 4 vCPUs (Intel Xeon).", "The learned potential PET-OMat, screening and relaxations of candidate slabs, 4 runs: from 63 s (at most 96 atoms, 1 face) to 9.2 min (at most 200 atoms, 8 faces) on 16 vCPUs, summing to 15 min.", "r²SCAN+U relaxation in a fixed cell, 6 runs (spin-polarised, cell with vacuum): from 79 s (72 atoms, 8 k-points, 5 steps) to 9.6 min (216 atoms, 6 k-points, 6 steps) on 16 vCPUs, summing to 19 min.", "r²SCAN+U single point, 12 runs (spin-polarised): from 16 s (36 atoms, 45 k-points) to 7.7 min (216 atoms, 12 k-points, cell with vacuum) on 16 vCPUs, summing to 25 min.", "r²SCAN+U single point with band energies, 4 runs (spin-polarised): from 16 s (36 atoms, 45 k-points, bands at 1 k-point) to 14 min (216 atoms, 12 k-points, bands at 12 k-points, cell with vacuum) on 16 vCPUs (AMD EPYC), summing to 23 min.", "HSE06 single point with band energies (36 atoms, 45 k-points, bands at 3 k-points, spin-polarised): 3.1 min on 32 vCPUs (Intel Xeon).", "HSE06 single point, 3 runs (spin-polarised, cell with vacuum): from 4.7 min (72 atoms, 6 k-points) to 30 min (144 atoms, 4 k-points) on 16 vCPUs, summing to 45 min.", "Together these used 35 vCPU-hours.", "These runs were for 3 cuts of its faces together."]}}